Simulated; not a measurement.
{"material": "amorphous SiO₂/largely crystalline HfO₂ with an oxide layer of 75% W and 25% Lu", "family": "dipole layers between amorphous silica and largely crystalline hafnia", "design": {"dopant": "Lu", "codopant": "W", "share": 75}, "added_cations_1e14_per_cm2": {"Lu": 1.81, "W": 5.44}, "method": "Learned potentials made this structure. NEP89 quenched the two films, and PET-MAD relaxed them, and then, with every mass set to 25 u, melted the middle of the stack at 5000 K, held it at 3200 K for 4.5 ps, cooled it to 1400 K in 9 ps and then to 100 K, and relaxed it. r²SCAN at 500 eV (PAW, Γ point, dipole correction) then relaxed it for up to 12 steps, towards 0.12 eV/Å. Atoms tagged 0 stayed where the potentials put them, and those tagged 2 moved as one body. The undoped stacks' and crystalline oxides' values were calculated beforehand in the DFT code, with the same PAW files. A threshold shift is the vacuum step of a blank, which is the same stack with a layer of HfO₂, less this stack's.", "check_against_measurements": "This method missed its check: for six elements, differences between mean shifts were 0.32 V off, where 0.25 was allowed and predicting no change gives 0.44. That supports a large change's direction, and not its size. The other quantities are unchecked. No measured shift was compared for Lu. No measured shift was compared for W.", "limits": "There is no silicon channel, gate metal or fixed charge, and the layer was put at the interface by hand. The potentials have no explicit long-range electrostatics. PET-MAD's energies favour large dipoles more than r²SCAN's do, so it probably exaggerates differences between layers. The slab's free faces can set its gap. The melt's height is fixed by an assumed volume for each oxide, which the added thickness mostly repeats.", "note": "This is one small glass. Its step scatters from glass to glass by 0.6 to 1.2 V, depending on the layer, so only the mean of many is a prediction. A state's shares are as the DFT code divides it among the atoms, and another division would give other shares.", "zero_of_the_shifts": "The blank only adds HfO₂ to HfO₂, which should shift nothing, yet its vacuum step lies 0.26 ± 0.05 V from that of the stack with no layer, for an unknown cause. So the zero of these shifts is unsure by about that much, and those from the blank were mostly more negative than the measured ones. This layer's mean shift is negative from the blank and positive from the stack with no layer, so the calculation doesn't show which way it moves a threshold.", "threshold_shift_of_all_cells_V": {"mean": -0.038, "standard_error": 0.074, "cells": 126, "mean_from_the_stack_with_no_layer": 0.243}, "r2SCAN": {"vacuum_step_hafnia_less_silica_eV": -1.233, "slab_gap_eV": 3.293, "highest_filled_state_shares": {"Si": 0.01, "O": 0.92, "Hf": 0.01, "Lu": 0.04, "W": 0.0}, "lowest_empty_state_shares": {"Si": 0.0, "O": 0.39, "Hf": 0.06, "Lu": 0.0, "W": 0.54}, "threshold_shift_V": -0.55, "largest_force_left_eV_per_angstrom": 0.103, "dopants": {"Lu": {"effective_coordination_number": 5.02, "oxygen_bond_angstrom": 2.185, "share_of_its_oxygens_on_Si": 0.45, "share_of_its_oxygens_on_Hf": 0.36}, "W": {"effective_coordination_number": 4.15, "oxygen_bond_angstrom": 1.809, "share_of_its_oxygens_on_Si": 0.12, "share_of_its_oxygens_on_Hf": 0.69}}, "Si_O_Si_bridges": 44, "oxygens_on_one_Si": 8, "O_O_bonds": 0}, "structure_from_the_learned_potentials": {"cell_angstrom": [10.5, 10.5, 30.0], "elements": "Si Si Si O O Si O Si O O O O O Si O Si O Si O O O Si O O Si O O O O O Si Si Si O Si Si O Si O O O O Si O Si O O O O O Si Si O O O Si Si O O O Si O O Si O O O O O O O O O O Hf O Hf Hf Hf O O Hf O O O O O O Hf Hf O Hf Hf O O Hf Hf O O Hf Hf Hf O O O Hf O Hf O Hf Hf O O O O O Hf O O Hf O O O O O O O O O O Hf O O O O O Hf O O Hf O O O Hf O O O O Lu O W W O O O O O O W W W O O O O W O O O O O Lu O", "tags": "01111111100001010101110111110010001100111110011111000000000100001001011121112222112112211221212212122121211122121112112211112121121122212122222111111111111111111111111111111", "positions_angstrom": [[6.223, 4.49, 6.372], [6.19, 4.308, 9.49], [8.494, 2.717, 10.37], [2.862, 2.348, 11.406], [8.892, 9.378, 12.252], [1.985, 5.621, 10.137], [0.783, 5.138, 9.186], [10.449, 8.998, 12.538], [0.408, 8.228, 11.167], [4.187, 0.811, 5.721], [7.568, 8.087, 5.823], [6.368, 3.982, 7.9], [7.666, 4.291, 5.624], [2.964, 5.677, 12.955], [9.73, 7.758, 7.304], [5.57, 10.092, 13.575], [4.166, 2.169, 7.915], [7.549, 2.136, 13.22], [9.373, 4.705, 7.558], [8.417, 2.12, 11.875], [4.272, 10.177, 12.567], [4.144, 9.706, 10.984], [4.89, 8.663, 6.176], [3.888, 6.964, 13.19], [7.474, 8.962, 11.656], [5.72, 5.846, 9.74], [7.366, 7.598, 10.786], [6.994, 10.153, 10.66], [3.679, 10.112, 8.015], [10.27, 10.38, 7.032], [7.44, 0.118, 9.156], [9.988, 9.17, 8.045], [6.169, 7.696, 6.632], [6.127, 0.39, 8.197], [6.08, 7.413, 9.778], [3.794, 3.573, 11.042], [9.416, 6.224, 5.274], [9.2, 7.764, 5.769], [9.964, 3.162, 9.93], [1.824, 5.732, 11.758], [3.73, 8.211, 18.664], [2.35, 7.121, 9.653], [1.572, 8.472, 10.052], [8.571, 9.499, 8.722], [10.389, 3.931, 8.571], [4.931, 8.39, 10.439], [8.097, 1.574, 9.308], [7.62, 4.062, 10.202], [3.181, 4.578, 9.917], [6.554, 0.864, 13.439], [9.216, 4.729, 5.928], [3.746, 9.859, 6.395], [6.428, 7.874, 8.255], [5.076, 3.48, 5.766], [2.205, 9.547, 5.854], [0.645, 10.102, 5.698], [0.906, 2.618, 6.029], [0.977, 9.071, 8.666], [0.717, 1.18, 5.226], [5.234, 3.28, 10.32], [3.995, 2.358, 6.295], [5.842, 6.102, 6.334], [2.51, 2.918, 5.903], [4.596, 0.791, 8.678], [4.528, 0.596, 10.246], [0.59, 2.769, 7.649], [10.373, 3.712, 5.352], [2.576, 9.515, 10.75], [10.183, 8.895, 5.003], [6.436, 8.835, 12.94], [5.087, 9.577, 15.009], [8.452, 2.364, 14.52], [9.768, 4.631, 23.175], [4.028, 0.672, 17.113], [8.279, 4.664, 19.489], [6.248, 9.727, 18.632], [1.02, 0.496, 23.468], [6.268, 8.405, 24.564], [2.764, 3.158, 24.567], [6.268, 9.878, 23.175], [10.037, 3.0, 16.525], [9.962, 7.286, 20.8], [6.268, 1.906, 22.982], [0.993, 0.635, 21.318], [4.492, 0.555, 21.404], [4.516, 1.861, 24.94], [1.018, 1.866, 24.94], [4.354, 3.204, 21.349], [6.23, 10.149, 20.652], [9.768, 3.16, 24.567], [2.77, 9.881, 23.181], [1.061, 3.99, 15.334], [6.265, 3.157, 24.566], [8.167, 6.005, 21.33], [1.018, 7.114, 24.94], [9.771, 8.409, 24.569], [0.71, 9.934, 19.255], [2.768, 1.909, 22.981], [1.626, 5.648, 16.908], [4.518, 0.494, 23.466], [4.516, 5.743, 23.46], [7.745, 8.273, 18.31], [6.271, 7.155, 22.978], [6.107, 1.755, 19.79], [8.014, 1.862, 24.938], [4.842, 9.219, 17.212], [6.337, 8.033, 16.732], [2.739, 1.804, 20.9], [8.019, 7.112, 24.934], [1.017, 5.748, 23.464], [6.276, 6.802, 20.834], [1.014, 4.308, 24.993], [9.81, 0.738, 19.346], [9.6, 8.566, 19.202], [2.612, 0.44, 19.357], [4.517, 4.303, 24.988], [9.768, 1.961, 20.857], [1.248, 8.434, 20.644], [9.774, 1.911, 22.983], [2.769, 8.407, 24.567], [9.016, 7.685, 16.568], [1.141, 3.164, 21.202], [9.859, 5.327, 15.102], [4.926, 8.453, 20.921], [8.016, 4.304, 24.989], [7.448, 8.468, 20.524], [9.77, 9.881, 23.18], [1.152, 0.565, 17.335], [8.076, 3.244, 21.094], [6.267, 4.628, 23.175], [3.133, 7.508, 20.8], [3.65, 7.606, 16.247], [4.52, 7.11, 24.933], [2.767, 7.158, 22.98], [9.779, 7.16, 22.981], [2.527, 6.152, 19.253], [8.017, 5.743, 23.462], [7.192, 6.492, 18.918], [2.765, 4.631, 23.178], [8.018, 0.493, 23.467], [4.52, 9.551, 24.992], [8.017, 9.553, 24.992], [1.02, 9.557, 24.997], [1.103, 4.56, 19.79], [9.967, 5.888, 19.349], [9.944, 3.442, 19.393], [10.222, 7.878, 13.794], [6.246, 2.802, 15.74], [2.198, 1.333, 13.066], [4.422, 6.028, 21.352], [8.31, 2.577, 16.435], [5.209, 3.467, 14.468], [8.156, 0.989, 17.036], [0.983, 2.661, 13.995], [2.512, 2.94, 19.066], [4.03, 4.434, 12.476], [0.874, 10.179, 12.99], [6.502, 3.421, 13.138], [6.105, 2.939, 21.071], [2.564, 1.562, 17.676], [9.163, 6.939, 14.968], [2.184, 5.221, 14.275], [3.932, 2.251, 14.255], [2.41, 2.89, 16.463], [7.751, 3.779, 17.725], [2.439, 7.103, 17.563], [7.919, 0.577, 21.398], [7.531, 6.72, 14.358], [0.997, 5.921, 21.343], [1.236, 8.368, 17.665], [4.908, 5.1, 15.097], [5.316, 7.244, 14.701], [6.233, 4.549, 20.191]]}, "structure_after_r2SCAN": {"cell_angstrom": [10.5, 10.5, 30.0], "elements": "Si Si Si O O Si O Si O O O O O Si O Si O Si O O O Si O O Si O O O O O Si Si Si O Si Si O Si O O O O Si O Si O O O O O Si Si O O O Si Si O O O Si O O Si O O O O O O O O O O Hf O Hf Hf Hf O O Hf O O O O O O Hf Hf O Hf Hf O O Hf Hf O O Hf Hf Hf O O O Hf O Hf O Hf Hf O O O O O Hf O O Hf O O O O O O O O O O Hf O O O O O Hf O O Hf O O O Hf O O O O Lu O W W O O O O O O W W W O O O O W O O O O O Lu O", "tags": "01111111100001010101110111110010001100111110011111000000000100001001011121112222112112211221212212122121211122121112112211112121121122212122222111111111111111111111111111111", "positions_angstrom": [[6.223, 4.49, 6.372], [6.183, 4.279, 9.485], [8.497, 2.69, 10.33], [2.81, 2.275, 11.228], [8.926, 9.278, 12.228], [2.009, 5.603, 10.076], [0.78, 5.146, 9.154], [10.477, 8.876, 12.501], [0.432, 8.142, 11.116], [4.187, 0.811, 5.721], [7.568, 8.087, 5.823], [6.368, 3.982, 7.9], [7.666, 4.291, 5.624], [2.978, 5.582, 12.882], [9.73, 7.758, 7.304], [5.594, 9.976, 13.519], [4.166, 2.169, 7.915], [7.546, 2.027, 13.13], [9.373, 4.705, 7.558], [8.422, 2.014, 11.796], [4.293, 10.092, 12.528], [4.155, 9.653, 10.945], [4.89, 8.663, 6.176], [3.92, 6.858, 13.087], [7.51, 8.904, 11.602], [5.703, 5.81, 9.737], [7.393, 7.551, 10.723], [7.03, 10.131, 10.65], [3.679, 10.112, 8.015], [10.27, 10.38, 7.032], [7.444, 0.117, 9.141], [9.988, 9.17, 8.045], [6.169, 7.696, 6.632], [6.127, 0.39, 8.197], [6.083, 7.37, 9.756], [3.76, 3.503, 10.94], [9.416, 6.224, 5.274], [9.2, 7.764, 5.769], [9.963, 3.17, 9.928], [1.842, 5.681, 11.691], [3.749, 8.001, 18.508], [2.384, 7.101, 9.59], [1.592, 8.434, 10.017], [8.571, 9.499, 8.722], [10.389, 3.931, 8.571], [4.934, 8.339, 10.41], [8.11, 1.573, 9.242], [7.606, 4.028, 10.21], [3.186, 4.546, 9.826], [6.581, 0.747, 13.398], [9.216, 4.729, 5.928], [3.746, 9.859, 6.395], [6.428, 7.874, 8.255], [5.076, 3.48, 5.766], [2.205, 9.547, 5.854], [0.645, 10.102, 5.698], [0.906, 2.618, 6.029], [0.977, 9.071, 8.666], [0.717, 1.18, 5.226], [5.224, 3.219, 10.264], [3.995, 2.358, 6.295], [5.842, 6.102, 6.334], [2.51, 2.918, 5.903], [4.596, 0.791, 8.678], [4.558, 0.553, 10.242], [0.59, 2.769, 7.649], [10.373, 3.712, 5.352], [2.584, 9.486, 10.719], [10.183, 8.895, 5.003], [6.462, 8.736, 12.867], [5.115, 9.426, 14.933], [8.479, 2.277, 14.401], [9.834, 4.385, 22.975], [4.096, 0.496, 16.934], [8.348, 4.47, 19.319], [6.273, 9.543, 18.467], [1.085, 0.25, 23.268], [6.334, 8.159, 24.364], [2.83, 2.912, 24.367], [6.334, 9.633, 22.975], [10.088, 2.784, 16.405], [10.038, 7.064, 20.603], [6.333, 1.66, 22.782], [1.052, 0.4, 21.118], [4.54, 0.331, 21.205], [4.582, 1.616, 24.74], [1.083, 1.621, 24.74], [4.417, 2.972, 21.183], [6.277, 9.937, 20.478], [9.833, 2.914, 24.367], [2.835, 9.635, 22.981], [1.066, 3.834, 15.201], [6.33, 2.911, 24.366], [8.231, 5.783, 21.133], [1.083, 6.869, 24.74], [9.836, 8.163, 24.369], [0.774, 9.716, 19.065], [2.834, 1.663, 22.781], [1.62, 5.428, 16.798], [4.583, 0.249, 23.266], [4.581, 5.497, 23.26], [7.783, 8.086, 18.146], [6.336, 6.909, 22.778], [6.158, 1.564, 19.593], [8.079, 1.616, 24.738], [4.867, 9.031, 17.084], [6.355, 7.832, 16.59], [2.8, 1.581, 20.702], [8.084, 6.866, 24.734], [1.082, 5.502, 23.264], [6.33, 6.584, 20.641], [1.079, 4.063, 24.793], [9.885, 0.53, 19.141], [9.643, 8.367, 19.048], [2.668, 0.232, 19.156], [4.582, 4.057, 24.788], [9.823, 1.735, 20.658], [1.315, 8.2, 20.447], [9.839, 1.665, 22.783], [2.834, 8.161, 24.367], [9.044, 7.533, 16.427], [1.207, 2.936, 21.004], [9.841, 5.132, 15.013], [4.979, 8.23, 20.738], [8.082, 4.058, 24.789], [7.484, 8.258, 20.336], [9.836, 9.635, 22.98], [1.215, 0.36, 17.125], [8.129, 3.028, 20.92], [6.332, 4.382, 22.975], [3.194, 7.274, 20.611], [3.672, 7.398, 16.089], [4.585, 6.864, 24.733], [2.832, 6.912, 22.78], [9.844, 6.915, 22.781], [2.598, 5.926, 19.07], [8.082, 5.497, 23.262], [7.263, 6.294, 18.731], [2.83, 4.385, 22.978], [8.083, 0.247, 23.267], [4.585, 9.306, 24.792], [8.082, 9.307, 24.792], [1.086, 9.311, 24.797], [1.168, 4.334, 19.594], [10.038, 5.682, 19.148], [9.988, 3.233, 19.223], [10.287, 7.712, 13.705], [6.247, 2.649, 15.617], [2.206, 1.236, 12.921], [4.484, 5.793, 21.152], [8.353, 2.408, 16.305], [5.208, 3.324, 14.358], [8.154, 0.818, 16.889], [0.963, 2.575, 13.806], [2.586, 2.728, 18.875], [4.0, 4.318, 12.388], [0.897, 10.052, 12.972], [6.488, 3.295, 13.022], [6.167, 2.741, 20.877], [2.615, 1.363, 17.478], [9.203, 6.766, 14.844], [2.189, 5.111, 14.191], [3.932, 2.111, 14.108], [2.433, 2.696, 16.273], [7.776, 3.625, 17.559], [2.469, 6.889, 17.395], [7.988, 0.355, 21.197], [7.579, 6.582, 14.212], [1.067, 5.688, 21.148], [1.271, 8.162, 17.486], [4.949, 4.975, 14.953], [5.379, 7.098, 14.584], [6.284, 4.336, 19.984]]}, "run_times": ["melt and quench of 2 cells with the learned potential PET-MAD, 64 runs (173 atoms): 2,756 to 6,761 s each on 4 vCPUs (AMD EPYC, Intel Xeon).", "r²SCAN relaxation, 127 runs (173 atoms): 136 to 1,190 s each on 16 vCPUs (AMD EPYC, Intel Xeon).", "HSE06 single point, 4 runs (173 atoms): 491 to 932 s each on 16 vCPUs (AMD EPYC, Intel Xeon)."]}